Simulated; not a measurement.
{"formula": "Zn2GaPN4", "space_group": "I-4", "property": "Seebeck coefficient against doping and temperature", "of": {"carriers": "holes"}, "method": {"name": "Boltzmann equation at a constant relaxation time, on r²SCAN's bands with spin–orbit coupling", "program": "The DFT code and BoltzTraP2 26.3.1"}, "notes": ["BoltzTraP2 interpolated the bands from 363 k-points that symmetry leaves distinct, and misses further points near the edges by about 1 meV.", "Each mass is that of one parabolic band with as many holes and the same conductivity or Seebeck coefficient.", "The values without an axis are for grains of all orientations side by side.", "While one sign of carrier conducts, the coefficient depends on how the relaxation time changes with energy, and not on its length. The second set of values has scattering in proportion to the density of states, which in doped crystals missed measurements by more, nearly always falling short, and sometimes had the wrong sign.", "Doping only moves the Fermi level in the static crystal's bands, which is crude at 10²¹ per cm³. Phonon drag and polarons are left out, and whether the crystal can be so doped or so heated isn't calculated.", "The remaining notes are on the crystal's structure and ground state.", "The gap in r²SCAN is typically 20 to 30% too narrow, by our tests."], "caution": "Some of these results are doubtful; see the notes after them.", "structure": {"cell": {"a": 4.471, "c": 8.479}, "sites": [["Zn", "2a", 0, 0, 0], ["Zn", "2c", 0, 0.5, 0.25], ["Ga", "2b", 0, 0, 0.5], ["P", "2d", 0, 0.5, 0.75], ["N", "8g", 0.2047, 0.7216, 0.6363]], "relaxed_in": "r²SCAN", "starting_structure": "a calculated one from the Alexandria database"}, "values": {"net_doping_per_cm3": [1e+18, 1e+19, 1e+20, 1e+21], "seebeck_coefficient_microvolt_per_K": {"300 K": [626, 429, 238, 91], "600 K": [737, 539, 344, 171], "900 K": [803, 604, 407, 221]}, "seebeck_coefficient_with_scattering_by_density_of_states_microvolt_per_K": {"300 K": [555, 359, 176, 35], "600 K": [655, 457, 262, 88], "900 K": [719, 521, 324, 140]}, "seebeck_coefficient_by_axis_microvolt_per_K": {"a": {"300 K": [629, 431, 240, 96], "600 K": [744, 546, 351, 178], "900 K": [810, 612, 415, 227]}, "c": {"300 K": [620, 422, 230, 77], "600 K": [716, 518, 322, 144], "900 K": [777, 579, 382, 195]}}, "conductivity_over_relaxation_time_1e18_per_ohm_m_s": {"300 K": [0.025, 0.25, 2.5, 22], "600 K": [0.021, 0.21, 2.1, 18], "900 K": [0.017, 0.17, 1.7, 16]}, "conductivity_over_relaxation_time_by_axis_1e18_per_ohm_m_s": {"a": {"300 K": [0.027, 0.27, 2.7, 24], "600 K": [0.024, 0.24, 2.3, 21], "900 K": [0.02, 0.2, 2.0, 19]}, "c": {"300 K": [0.021, 0.21, 2.0, 16], "600 K": [0.016, 0.16, 1.5, 13], "900 K": [0.011, 0.11, 1.1, 9.7]}}, "fermi_level_below_the_valence_band_top_eV": {"300 K": [-0.12, -0.06, 0.01, 0.12], "600 K": [-0.31, -0.19, -0.06, 0.08], "900 K": [-0.53, -0.35, -0.17, 0.03]}, "conductivity_mass_in_electron_masses": {"300 K": [1.1, 1.1, 1.1, 1.3], "600 K": [1.3, 1.3, 1.4, 1.5], "900 K": [1.7, 1.7, 1.7, 1.8]}, "seebeck_mass_in_electron_masses": {"300 K": [2.8, 2.8, 2.8, 3.2], "600 K": [3.3, 3.3, 3.3, 3.7], "900 K": [3.7, 3.7, 3.7, 3.8]}, "highest_power_factor_over_relaxation_time_1e10_W_per_m_K2_s": {"300 K": 18, "600 K": 54, "900 K": 76}, "doping_at_that_power_factor_per_cm3": {"300 K": 5e+20, "600 K": 1e+21, "900 K": 1e+21}, "seebeck_coefficient_at_that_power_factor_microvolt_per_K": {"300 K": 123, "600 K": 171, "900 K": 221}, "gap_of_these_bands_eV": 2.86}, "ground_state": {"method": "r²SCAN", "program": "dft", "energy_above_hull_meV_per_atom": 12, "magnetic_order": "none"}, "notes_on_the_results": {"notes": ["The bands have a gap of 2.86 eV, against a gap of 2.87 eV without spin–orbit coupling.", "Within 0.3 eV of their top, the valence bands have maxima at a point near k = (0.01, 0.57, 0) (4 valleys), at the zone-boundary point k = (0.5, 0.5, 0) (2 valleys, 0.18 eV lower) and at the zone-boundary point k = (0.5, 0.5, 0) (2 valleys, 0.21 eV lower). Here k is in the reciprocal axes of the conventional cell. Valleys with a barrier of under 15 meV between them count as one.", "The highest power factor is sought among the dopings of 10¹⁷ to 10²¹ per cm³ that give the coefficient the carriers' own sign, and leave the Fermi level within 0.5 eV of the gap. At 600 and 900 K it is still rising at one of those limits.", "The remaining notes are on the crystal's structure and ground state.", "The crystal lies 12 meV per atom above another structure of this formula, one from our own calculations in space group Pc."], "on_the_method": {"known_error": "In our only tests with gaps over 1 eV in r²SCAN, on three oxides and TiCoSb, whose gaps reach 2.2 eV, it fell short of all 14 measured coefficients, typically by a third."}}, "run_times": {"this_property": ["r²SCAN+SOC single point with band energies, 3 runs (8 atoms, 5×5×5 k-mesh): from 10 s (bands at 72 k-points) to 19 s (bands at 264 k-points) on 16 vCPUs (AMD EPYC), summing to 41 s.", "BoltzTraP2, band interpolation and Boltzmann transport (8 atoms, 12 bands, 363 irreducible k-points): 11 s on 4 vCPUs (Intel Xeon).", "BoltzTraP2, band interpolation and search for valleys (8 atoms, 12 bands, 363 irreducible k-points): 5 s on 4 vCPUs (Intel Xeon).", "Together these used 12 vCPU-minutes."]}}